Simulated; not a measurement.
{"formula": "Eu(CH3ON)2(HCO2)3", "space_group": "C2", "property": "phonon spectrum", "method": {"name": "harmonic phonons by finite displacements in r²SCAN", "program": "The DFT code for the forces and phonopy 4.13 for the dynamical matrices, with our own scripts for the force constants, their interpolation and the sums", "known_error": "In our tests of r²SCAN on magnetic insulators, mostly with a U, the highest optical frequency at Γ, without any longitudinal shift, was typically 1% from the measured one and at worst 35% (17 crystals), and the entropy, which lacks the spins' part, up to 22% too low (4). Those tests had phonopy's usual interpolation, and not this one, which hasn't been tested against measurement. It's least sure for the softest sound waves, which it can make too stiff or too soft, and so for the displacements, above all in layers, chains or molecules."}, "notes": ["The force constants are from frozen waves at 6 distinct wavevectors, on a superlattice that is at least 13 Å across. One further wave was calculated apart, and the interpolation doesn't use it.", "The LO–TO splitting is from Born charges and ε∞ found by perturbation theory with PBEsol+U, on the crystal as relaxed in PBEsol+U, with a U of 8.8 eV on Eu, so the longitudinal modes and the highest frequency are less sure than the rest.", "The optical frequencies at Γ are without the shift of the longitudinal modes.", "The sums over the modes are given whether or not the crystal survives to each temperature, and leave out anharmonicity, thermal expansion and the spins' part.", "An instability between the calculated wavevectors could be missed, as could a weak one to a uniform strain.", "The Debye temperature is that of a Debye spectrum with the same mean frequency, and can lie far from the usual one, which rests on the sound waves.", "Wavevectors q are in the reciprocal axes of the conventional cell.", "The remaining notes are on the crystal's structure and ground state.", "r²SCAN puts Eu's filled 4f levels too high, which narrows the gap of a compound of divalent Eu or closes it, and its volume can be 5% too small. It also binds trivalent Eu too weakly, by about 0.6 eV for each Eu atom beyond its usual error, in our test against measurement.", "Beside the open 4f shell of trivalent Ce, Eu or Yb, the gap in r²SCAN usually opens at the 4f levels, and was 4 to 8 times too narrow in our tests on five oxides.", "r²SCAN can choose the wrong magnetic order, or give one to a crystal that really has none."], "caution": "The crystal's structure or ground state is in some doubt; see the notes after the results.", "values": {"has_imaginary_modes": false, "highest_frequency_cm-1": 3559, "optical_frequencies_at_gamma_cm-1": [72, 84, 87, 96, 102, 105, 110, 114, 124, 131, 131, 137, 156, 157, 161, 169, 170, 184, 195, 201, 203, 208, 217, 222, 227, 234, 246, 249, 251, 264, 625, 628, 629, 670, 762, 774, 785, 824, 828, 1047, 1055, 1058, 1064, 1064, 1141, 1147, 1370, 1370, 1376, 1386, 1386, 1388, 1389, 1397, 1406, 1418, 1554, 1582, 1596, 1609, 1617, 1701, 1720, 2966, 2967, 3028, 3031, 3083, 3377, 3380, 3540, 3544], "highest_longitudinal_frequency_at_gamma_cm-1": 3559, "frequencies_at_zone_boundary_cm-1": {"q = (0, 0, 1/2)": [41, 41, 57, 68, 84, 86, 96, 96, 104, 106, 113, 128, 135, 139, 149, 158, 159, 168, 171, 181, 183, 188, 192, 206, 212, 216, 220, 229, 241, 247, 252, 263, 266, 627, 631, 640, 669, 764, 772, 791, 823, 828, 1048, 1053, 1058, 1064, 1064, 1142, 1146, 1371, 1376, 1378, 1379, 1387, 1388, 1390, 1401, 1403, 1424, 1574, 1587, 1596, 1609, 1626, 1695, 1742, 2966, 2969, 3028, 3032, 3083, 3380, 3389, 3542, 3544], "q = (1/2, 1/2, 0)": [42, 48, 65, 72, 82, 83, 93, 102, 106, 116, 118, 123, 128, 139, 143, 149, 156, 166, 177, 183, 185, 186, 189, 208, 208, 222, 226, 228, 239, 244, 248, 259, 281, 626, 631, 640, 662, 768, 770, 792, 820, 829, 1047, 1055, 1058, 1064, 1064, 1144, 1144, 1372, 1373, 1378, 1381, 1385, 1388, 1391, 1396, 1408, 1418, 1553, 1591, 1596, 1622, 1626, 1709, 1740, 2966, 2967, 3028, 3032, 3084, 3378, 3382, 3540, 3551], "q = (1/2, 1/2, 1/2)": [44, 50, 60, 66, 81, 84, 104, 107, 111, 113, 118, 125, 130, 138, 149, 154, 160, 170, 171, 178, 188, 190, 194, 197, 209, 217, 219, 222, 237, 241, 255, 261, 290, 627, 630, 643, 665, 767, 771, 790, 820, 829, 1049, 1053, 1058, 1064, 1064, 1143, 1145, 1369, 1376, 1377, 1382, 1384, 1388, 1392, 1401, 1401, 1420, 1554, 1590, 1599, 1608, 1656, 1712, 1724, 2966, 2967, 3028, 3032, 3084, 3380, 3382, 3540, 3547], "q = (1, 0, 1/2)": [48, 51, 74, 76, 81, 86, 95, 106, 107, 110, 125, 135, 135, 138, 156, 162, 162, 165, 172, 177, 184, 196, 197, 212, 213, 215, 221, 222, 228, 234, 250, 252, 304, 628, 629, 651, 672, 767, 769, 785, 817, 835, 1050, 1053, 1058, 1064, 1064, 1140, 1147, 1370, 1371, 1377, 1379, 1387, 1388, 1392, 1401, 1402, 1419, 1549, 1577, 1601, 1620, 1669, 1704, 1726, 2966, 2967, 3028, 3032, 3083, 3378, 3381, 3539, 3546], "q = (1, 0, 0)": [53, 55, 61, 76, 82, 87, 88, 110, 115, 118, 120, 122, 133, 135, 136, 148, 163, 164, 177, 178, 191, 199, 204, 204, 212, 213, 223, 227, 231, 243, 245, 266, 294, 625, 632, 649, 660, 764, 770, 792, 814, 835, 1046, 1056, 1058, 1064, 1064, 1142, 1146, 1372, 1374, 1377, 1377, 1388, 1388, 1390, 1396, 1407, 1419, 1550, 1579, 1602, 1628, 1649, 1690, 1743, 2965, 2968, 3029, 3031, 3084, 3377, 3383, 3539, 3549]}, "dispersion_cm-1": {"(ζ, 0, 0)": {"ζ = 0": [0, 0, 0, 75, 84, 87, 96, 103, 105, 110, 114, 126, 131, 133, 137, 156, 158, 166, 169, 179, 188, 195, 203, 204, 216, 217, 227, 232, 237, 246, 249, 251, 304, 626, 629, 639, 670, 762, 776, 785, 826, 827, 1047, 1055, 1058, 1064, 1065, 1141, 1147, 1370, 1372, 1376, 1386, 1388, 1388, 1389, 1397, 1406, 1418, 1555, 1582, 1609, 1616, 1645, 1701, 1726, 2966, 2968, 3029, 3031, 3083, 3380, 3382, 3544, 3545], "ζ = 1/2*": [32, 42, 63, 78, 80, 86, 97, 100, 104, 112, 122, 123, 129, 135, 139, 148, 164, 167, 173, 179, 188, 192, 198, 208, 210, 219, 224, 230, 238, 245, 247, 258, 300, 626, 631, 643, 666, 763, 772, 788, 819, 832, 1047, 1055, 1058, 1064, 1064, 1141, 1146, 1370, 1374, 1375, 1382, 1387, 1389, 1389, 1397, 1407, 1418, 1553, 1580, 1604, 1623, 1647, 1695, 1735, 2965, 2968, 3029, 3031, 3083, 3378, 3383, 3540, 3548], "ζ = 1": [53, 55, 61, 76, 82, 87, 88, 110, 115, 118, 120, 122, 133, 135, 136, 148, 163, 164, 177, 178, 191, 199, 204, 204, 212, 213, 223, 227, 231, 243, 245, 266, 294, 625, 632, 649, 660, 764, 770, 792, 814, 835, 1046, 1056, 1058, 1064, 1064, 1142, 1146, 1372, 1374, 1377, 1377, 1388, 1388, 1390, 1396, 1407, 1419, 1550, 1579, 1602, 1628, 1649, 1690, 1743, 2965, 2968, 3029, 3031, 3084, 3377, 3383, 3539, 3549]}, "(0, ζ, 0)": {"ζ = 0": [0, 0, 0, 72, 84, 87, 99, 102, 107, 110, 116, 124, 131, 131, 138, 157, 159, 161, 170, 182, 184, 196, 201, 206, 208, 217, 222, 234, 239, 245, 250, 264, 268, 625, 629, 634, 671, 766, 774, 787, 824, 827, 1047, 1055, 1058, 1064, 1065, 1141, 1147, 1370, 1375, 1378, 1385, 1386, 1388, 1390, 1397, 1412, 1418, 1554, 1589, 1596, 1614, 1617, 1720, 1742, 2966, 2967, 3028, 3032, 3084, 3377, 3381, 3540, 3559], "ζ = 1/2*": [43, 60, 62, 76, 81, 85, 97, 98, 110, 110, 117, 123, 124, 137, 145, 148, 160, 163, 169, 177, 187, 187, 200, 207, 208, 218, 226, 231, 233, 244, 251, 268, 275, 626, 632, 637, 663, 768, 770, 791, 820, 830, 1047, 1056, 1058, 1064, 1064, 1144, 1144, 1372, 1373, 1379, 1381, 1385, 1388, 1392, 1396, 1409, 1418, 1552, 1591, 1596, 1622, 1625, 1708, 1742, 2966, 2967, 3028, 3032, 3084, 3377, 3382, 3539, 3553], "ζ = 1": [53, 55, 61, 76, 82, 87, 88, 110, 115, 118, 120, 122, 133, 135, 136, 148, 163, 164, 177, 178, 191, 199, 204, 204, 212, 213, 223, 227, 231, 243, 245, 266, 294, 625, 632, 649, 660, 764, 770, 792, 814, 835, 1046, 1056, 1058, 1064, 1064, 1142, 1146, 1372, 1374, 1377, 1377, 1388, 1388, 1390, 1396, 1407, 1419, 1550, 1579, 1602, 1628, 1649, 1690, 1743, 2965, 2968, 3029, 3031, 3084, 3377, 3383, 3539, 3549]}, "(0, 0, ζ)": {"ζ = 0": [0, 0, 0, 73, 84, 87, 96, 105, 105, 112, 114, 125, 131, 131, 137, 156, 157, 169, 170, 179, 184, 195, 201, 203, 217, 221, 224, 227, 237, 249, 251, 262, 270, 628, 629, 641, 670, 762, 781, 785, 824, 827, 1047, 1055, 1058, 1064, 1065, 1141, 1147, 1370, 1371, 1376, 1386, 1388, 1389, 1390, 1399, 1406, 1424, 1570, 1582, 1596, 1609, 1624, 1701, 1738, 2966, 2969, 3029, 3031, 3083, 3380, 3395, 3543, 3544], "ζ = 1/4*": [25, 28, 57, 68, 79, 90, 93, 99, 103, 109, 116, 124, 132, 137, 147, 155, 158, 168, 175, 179, 183, 186, 194, 207, 213, 217, 225, 231, 240, 245, 251, 263, 269, 628, 630, 641, 670, 763, 775, 789, 823, 828, 1048, 1054, 1058, 1064, 1064, 1141, 1146, 1370, 1373, 1377, 1383, 1388, 1389, 1389, 1400, 1405, 1424, 1572, 1584, 1597, 1609, 1625, 1698, 1740, 2966, 2969, 3028, 3031, 3083, 3380, 3392, 3542, 3544], "ζ = 1/2": [41, 41, 57, 68, 84, 86, 96, 96, 104, 106, 113, 128, 135, 139, 149, 158, 159, 168, 171, 181, 183, 188, 192, 206, 212, 216, 220, 229, 241, 247, 252, 263, 266, 627, 631, 640, 669, 764, 772, 791, 823, 828, 1048, 1053, 1058, 1064, 1064, 1142, 1146, 1371, 1376, 1378, 1379, 1387, 1388, 1390, 1401, 1403, 1424, 1574, 1587, 1596, 1609, 1626, 1695, 1742, 2966, 2969, 3028, 3032, 3083, 3380, 3389, 3542, 3544]}}, "density_of_states": {"bin_width_cm-1": 200, "percent_of_modes": [31, 13, 0, 9, 3, 9, 10, 6, 6, 0, 0, 0, 0, 0, 3, 4, 3, 3]}, "mean_frequency_cm-1": 981, "mean_frequency_by_element_cm-1": {"N": 637, "H": 1662, "Eu": 131, "C": 899, "O": 459}, "debye_temperature_of_the_mean_frequency_K": 1883, "widest_gap_cm-1": 1222, "branch_groups": [{"branches": 33, "range_cm-1": [0, 304], "kinetic_energy_percent": {"O": 51, "C": 18, "N": 11, "H": 11}}, {"branches": 4, "range_cm-1": [625, 672], "kinetic_energy_percent": {"H": 56, "O": 20, "N": 13, "C": 11}}, {"branches": 3, "range_cm-1": [762, 792], "kinetic_energy_percent": {"O": 60, "C": 22, "H": 17}}, {"branches": 2, "range_cm-1": [814, 835], "kinetic_energy_percent": {"H": 61, "O": 21, "C": 16}}, {"branches": 5, "range_cm-1": [1046, 1065], "kinetic_energy_percent": {"H": 61, "C": 34}}, {"branches": 2, "range_cm-1": [1140, 1147], "kinetic_energy_percent": {"H": 60, "N": 24, "O": 16}}, {"branches": 9, "range_cm-1": [1369, 1412], "kinetic_energy_percent": {"H": 45, "O": 26, "C": 24}}, {"branches": 1, "range_cm-1": [1418, 1425], "kinetic_energy_percent": {"H": 82, "O": 14}}, {"branches": 5, "range_cm-1": [1549, 1669], "kinetic_energy_percent": {"C": 45, "H": 34, "O": 16}}, {"branches": 2, "range_cm-1": [1690, 1743], "kinetic_energy_percent": {"C": 57, "H": 16, "O": 14, "N": 12}}, {"branches": 2, "range_cm-1": [2965, 2969], "kinetic_energy_percent": {"H": 93}}, {"branches": 2, "range_cm-1": [3028, 3032], "kinetic_energy_percent": {"H": 92}}, {"branches": 1, "range_cm-1": [3083, 3084], "kinetic_energy_percent": {"H": 92}}, {"branches": 2, "range_cm-1": [3377, 3395], "kinetic_energy_percent": {"H": 95}}, {"branches": 2, "range_cm-1": [3539, 3559], "kinetic_energy_percent": {"H": 91}}], "zero_point_energy_meV_per_atom": 182.5, "vibrational_free_energy_meV_per_atom": {"50 K": 182, "100 K": 180, "200 K": 172, "298 K": 157, "600 K": 91, "1000 K": -37}, "vibrational_entropy_J_per_K_mol_atoms": {"50 K": 1.7, "100 K": 5.4, "200 K": 11.5, "298 K": 15.9, "600 K": 26.0, "1000 K": 35.4}, "isochoric_heat_capacity_J_per_K_mol_atoms": {"50 K": 3.4, "100 K": 7.2, "200 K": 10.3, "298 K": 12.2, "600 K": 16.8, "1000 K": 20.1}, "isochoric_specific_heat_at_298_K_J_per_g_K": 0.806, "mean_on_site_force_constant_N_per_m": {"N": 900, "H": 239, "Eu": 213, "C": 929, "O": 418}, "rms_displacement_along_one_axis_at_298_K_Å": {"N": 0.185, "H": 0.275, "Eu": 0.099, "C": 0.154, "O": 0.155}, "rms_displacement_along_one_axis_at_0_K_Å": {"N": 0.085, "H": 0.164, "Eu": 0.036, "C": 0.073, "O": 0.075}, "rms_displacement_by_axis_at_298_K_Å": {"N": {"a": 0.227, "b": 0.147, "c": 0.193}, "H": {"a": 0.314, "b": 0.265, "c": 0.269}, "Eu": {"a": 0.086, "b": 0.106, "c": 0.101}, "C": {"a": 0.16, "b": 0.159, "c": 0.146}, "O": {"a": 0.146, "b": 0.166, "c": 0.15}}}, "structure": {"cell": {"a": 11.521, "b": 7.176, "c": 6.582, "beta": 108.89}, "sites": [["N", "4c", 0.1499, 0, 0.9699], ["H", "2a", 0, 0.5902, 0], ["H", "4c", 0.0132, 0.9682, 0.6871], ["H", "4c", 0.123, 0.1345, 0.9692], ["H", "4c", 0.1941, 0.1663, 0.3824], ["H", "4c", 0.2172, 0.9455, 0.0975], ["Eu", "2b", 0, 0.5179, 0.5], ["C", "2a", 0, 0.4378, 0], ["C", "4c", 0.0892, 0.8959, 0.8057], ["C", "4c", 0.2435, 0.2309, 0.5386], ["O", "4c", 0.0052, 0.3554, 0.8338], ["O", "4c", 0.1129, 0.7297, 0.7813], ["O", "4c", 0.1453, 0.6953, 0.3754], ["O", "4c", 0.182, 0.3367, 0.6182]], "relaxed_in": "r²SCAN", "starting_structure": "a measured one from the Crystallography Open Database"}, "ground_state": {"method": "r²SCAN", "program": "dft", "energy_above_hull_meV_per_atom": 128, "magnetic_order": "ferromagnetic", "kind_of_order_is_decided_in_this_method": false}, "notes_on_the_results": {"notes": ["For the interpolation, each force constant, apart from the dipoles' part, which is summed by Ewald's method, is shared among its pair's periodic images, with weights that fall as the seventh power of their distance, and the shares are then adjusted to meet Born and Huang's conditions of rotational invariance and zero stress. That leaves the modes at the superlattice's own wavevectors as they were calculated.", "Calculated apart, the lowest mode is 13 cm⁻¹ at q = (0, 0, 1/8), where the interpolation gives 13.", "The zone's boundary is listed only where a wave doubles the cell. The softest mode there has 51% of its kinetic energy on Eu, 35% on O and 12% on C, and moves the atoms mostly along a. H moves furthest.", "The forces are those of its calculated ferromagnetic order at 0 K.", "The dispersion's lines are in the reciprocal axes of the conventional cell, and run from Γ up to the wave that doubles the primitive cell. A point with * is interpolated, which is least sure for the lowest branches, and can make a real mode imaginary, or an imaginary one real. At ζ = 0 the longitudinal modes have their shift for that direction.", "The remaining notes are on the crystal's structure and ground state.", "Its Eu has a moment of about 6 μB, which marks it as trivalent, or nearly so. The real trivalent ion has no moment in its ground state, since its orbital moment, which is left out here, cancels its spin. r²SCAN also puts its one empty majority-spin 4f level at or just above the Fermi level, which closes any real gap or makes it far too narrow.", "The magnetic order is undecided, since the lowest states are too close to rank with confidence.", "The gap depends on the order: in r²SCAN and on the same k-points, another state, with opposed spins and no net moment, has a gap that is 0.06 eV wider."]}, "run_times": {"this_property": ["r²SCAN single point, 367 runs (spin-polarised): from 29 s (25 atoms, 240 k-points) to 11 min (200 atoms, 36 k-points) on 16 vCPUs, summing to 11 h.", "r²SCAN single point, 16 runs (200 atoms, 36 k-points, spin-polarised): 4.4 to 5.7 min each on 32 vCPUs, summing to 78 min.", "PBEsol+U single point, 2 runs (25 atoms, 48 k-points, spin-polarised): 26 to 28 s each on 4 vCPUs (AMD EPYC).", "PBEsol+U single point (25 atoms, 150 k-points, spin-polarised): 23 s on 16 vCPUs (Intel Xeon).", "PBEsol+U search for the lowest filling of the orbitals (25 atoms, 12 k-points, spin-polarised, light settings): 45 s on 4 vCPUs (AMD EPYC).", "PBEsol+U relaxation (25 atoms, 48 k-points, spin-polarised, 9 steps): 35 s on 16 vCPUs (AMD EPYC).", "PBEsol+U single point with band energies, 2 runs (25 atoms, 150 k-points, spin-polarised): 14 s (bands at 19 k-points) and 25 s (bands at 90 k-points) on 16 vCPUs (AMD EPYC).", "PBEsol+U DFPT permittivity and Born charges with their ground state (25 atoms, 60 k-points, 96-point k-mesh for the field's response in a reduced basis, 192-point k-mesh for the sum of the electric susceptibility, spin-polarised): 3.4 min on 16 vCPUs (AMD EPYC).", "phonopy, phonon spectrum and thermal properties from given force constants (25 atoms): 9 s on 4 vCPUs (AMD EPYC).", "phonopy, phonon spectrum and thermal properties from given force constants (25 atoms): 80 s on 1 vCPU (Intel Xeon).", "phonopy, phonon density of states from given force constants (25 atoms): 27 s on 1 vCPU (Intel Xeon).", "phonopy, phonon dispersion from given force constants (25 atoms): 1 s on 1 vCPU (Intel Xeon).", "Together these used 220 vCPU-hours."]}}